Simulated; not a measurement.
{"subject": "A step of wet etching: the Si–H bond of Si(SiH₃)₂F–H, attacked in water by HO₂⁻, as an oxidant, with 3 further water molecules", "context": "The cluster is a free molecule that stands for one site of silicon, with no lattice to hold it. The etchant is met in the SC-1 clean. Clusters and etchants are crossed systematically, so this needn't be a workable etch, and one step's rate isn't a film's etch rate.", "cluster_smiles": "F[Si:1]([SiH3])([SiH3])[H:2]", "etchant_smiles": "[O-:3][OH:4]", "numbered_atoms": "1 is the centre, 2 leaves it, and 3 or an atom like it attacks, and parts from 4. Protons on N, O, S and halogens are free to move, so the names are of the starting forms.", "total_charge": -1, "method": {"search": "A learned potential (OrbMol-v2), with a correction for the solvent that we fitted to DFT, searched at random for the complexes, intermediates and saddles, with protons passing directly or by way of the other molecules. It kept only paths on which the named etchant breaks the named bond, though a water may bind the centre too, and which leave the cluster's other bonds whole. So an attack by another of the molecules, on another bond or on a capping group may be faster. Most of that search ran on a quicker network that we taught to copy the potential, which then refined the lowest. All structures are closed shells, so no path by way of radicals, or of the solid's own electrons and holes, was searched.", "structures_and_vibrations": "B3LYP-D4 in PySCF, in a C-PCM continuum of water with SMD's radii (but at least 2 Å for metals), then converged the lowest candidates, followed each saddle downhill to both its ends by relaxations in short steps, and gave the vibrations, by differences of its forces. Its basis is def2-SVP on H to F, and def2-TZVP on heavier atoms without the main groups' f functions, with diffuse functions on N, chalcogens and halogens. Every structure, vibration and energy here is from DFT or beyond. ", "energies": "Final energies are single points by PySCF, in the def2-TZVPD basis with density fitting, in SMD's continuum of water at 25 °C, with SMD18's radii for Br and I and at least 2 Å for each metal. Elements past Kr have def2's scalar-relativistic core potentials, and there is no other relativity, no spin–orbit coupling and no counterpoise correction. The second continuum is C-PCM, with 1.2 times the van der Waals radii (1.32 Å for H, and at least 2.4 Å for metals) and no surface tensions. The values in a vacuum are on the same structures. There most ions with two or more negative charges don't bind their last electrons, which only the basis holds in. CCSD(T) is a composite estimate of its basis limit in a vacuum, with ωB97M-V's solvation energy added: Hartree–Fock in quadruple zeta, MP2's correlation extrapolated from triple and quadruple zeta (both by PySCF), and Psi4's DLPNO-CCSD(T) less its local MP2 in triple zeta, with its normal cut-offs, but for a tight one on pairs and looser ones on triples. The bases are jun-cc-pV(n+d)Z for H, B to F and Al to Cl, cc-pwCVnZ for the d block, and aug-cc-pwCVnZ less its highest diffuse shell for the heavier p block, with core potentials from Cu on. The d block's outer cores and the heavier p block's d shells are correlated, and other cores are frozen. On 14 small reactions of ours, the local approximation was 0.014 eV (0.6% of their mean size) from canonical CCSD(T) on average, and at most 0.04 eV (3%), and bound every complex a little too weakly.", "charges_and_bond_orders": "Charges, Wiberg's bond orders (both in intrinsic atomic orbitals) and frontier levels are ωB97M-V's in SMD. Atoms are numbered by their lines in that point's own structure, and angles are in degrees.", "free_energies": "A free energy adds to each method's energy the zero-point and thermal terms of a rigid rotor and harmonic oscillator, with Grimme's free-rotor entropy for soft modes, at 1 mol/L. Each state is the lowest arrangement that was found for it, with no symmetry number or entropy of conformers, so values are for one bond. Changes of conformer and of hydrogen bonds, the moves of protons away from an intermediate's centre or within the reactants' and products' complexes, and a metal's uptake of water are all taken to be fast.", "barriers_and_rates": "The barrier is the largest rise in free energy along the path, from the separate reactants, their complex, or any intermediate that is reached before that rise's top. B3LYP-D4, with estimated thermal terms, judges which minima off the path are so reached. But where such a minimum seemed deep enough to raise the barrier, and its way in lay within about 30 kJ/mol of that top, ωB97M-V at 25 °C settles it for all methods. Every method's barrier is along the path that is lowest by ωB97M-V, which needn't be its own lowest. Rates are Eyring's, with no tunnelling or recrossing. The continuum is that of pure water at 25 °C at every temperature, which is a rough stand-in for a hot or concentrated bath, and its own entropy is counted in the energy. Bringing molecules together costs a gas's entropy here, so a barrier from the separate reactants probably grows too fast with temperature, by roughly 15 kJ/mol in 100 K, and these rates give no reliable activation energy."}, "known_errors": "These calculations missed their check against measurements, in every method. On 31 measured rates of molecules in water, ωB97M-V's barriers are 13 kJ/mol (17%) off on average, which is over a hundredfold in rate. It orders 49 of 53 clearly different pairs of molecules' rates rightly, but its differences are about as far off as the measured ones are large. Against 19 etch rates of Si, Ge and their compounds, each taken as one site's barrier, it's 27 kJ/mol (30%) off, and orders only 16 of 21 clear pairs rightly, so it doesn't predict selectivities. Its 22 activation energies are 30 kJ/mol (51%) too low on average. No molecule tested an oxidation, fluoride's attack on Si, or any bond of Si or Ge but Si–O, and nothing tested HfO₂, ZrO₂, a low-k film or any III–V compound but AlN. For Si–Si and Si–H bonds, ωB97M-V's barriers are 4 kJ/mol (5%) off on average against five etch rates of silicon, in baths with no oxidant. In our oxidations by peroxides, ωB97M-V is on average 14 kJ/mol (about 12% of the barrier) above CCSD(T) at 100 highest saddles whose O–O is over 1.7 Å, by up to 49, but on average level with it at 292 shorter ones. So a barrier with a long O–O is probably too high, and its choice between two mechanisms with unlike O–O lengths is unreliable. The products' complex is the lowest oxidised form that was found, which may lie further steps beyond the last saddle. In our own tests, three new searches in place of the one, with an earlier and less thorough way of following them up, moved 102 barriers by 4 kJ/mol (6%) on average, 13 of them by over 10, and by at most 26. Converging and vibrating the structures again in a triple-zeta basis on every atom moved 21 smaller cases' barriers by 1.2 kJ/mol (1.4%) on average, and by at most 4. The forces leave out the grid's response. Adding it, on a finer grid, moved 34 structures' free energies by 0.3 kJ/mol on average (0.4% of a typical barrier), and by at most 3.", "separate_reactants": {"about": "The zero of every level is the cluster alone at 1 mol/L, and the etchant together with its waters at 1 mol/L, each in the continuum. The etchant's waters are arranged as in a further search, for forms with fewer hydrogen bonds, whose softer vibrations lower the free energy. ", "cluster": {"centre": "Si2", "centre's_charge": 0.74, "centre's_neighbours": [{"atoms": "Si2–H5", "group": "H, which leaves", "length_ang": 1.486, "bond_order": 0.92, "charge": -0.14}, {"atoms": "Si2–F1", "group": "F", "length_ang": 1.648, "bond_order": 0.59, "charge": -0.6, "hydrogen_bonds_accepted": 0, "angle_from_the_leaving_atom": 106}, {"atoms": "Si2–Si3", "group": "SiH₃", "length_ang": 2.352, "bond_order": 0.97, "charge": 0.37, "angle_from_the_leaving_atom": 111}, {"atoms": "Si2–Si4", "group": "SiH₃", "length_ang": 2.352, "bond_order": 0.97, "charge": 0.37, "angle_from_the_leaving_atom": 110}], "highest_filled_eV": -9.706, "lowest_empty_eV": 0.716}, "etchant_with_its_waters": {"molecules": "HO₂⁻ + 3 H₂O", "highest_filled_eV": -8.871, "imaginary_modes_counted_as_real_per_cm": ["54i"]}}, "mechanism": "oxidation in several steps", "lowest_path_found": [{"point": "the reactants' complex", "molecules": "Si₃H₇F + HO₂⁻ + 3 H₂O", "free_energy_at_25_C_kJ_per_mol": {"ωB97M-V": 20.8, "PBE0-D3(BJ)": 24.9, "r²SCAN-D4": 23.1, "LC-ωPBE-D3(BJ)": 23.8, "CCSD(T)": 28.1, "ωB97M-V in C-PCM": 21.4}, "energy_without_thermal_terms_by_ωB97M-V_kJ_per_mol": -39.0, "centre": "Si2", "centre's_charge": 0.72, "centre's_neighbours": [{"atoms": "Si2–H5", "group": "H, which leaves", "length_ang": 1.48, "bond_order": 0.92, "charge": -0.15}, {"atoms": "Si2–F1", "group": "F", "length_ang": 1.679, "bond_order": 0.53, "charge": -0.63, "hydrogen_bonds_accepted": 0, "angle_from_the_leaving_atom": 101}, {"atoms": "Si2–Si3", "group": "SiH₃", "length_ang": 2.345, "bond_order": 0.97, "charge": 0.37, "angle_from_the_leaving_atom": 114}, {"atoms": "Si2–Si4", "group": "SiH₃", "length_ang": 2.342, "bond_order": 0.97, "charge": 0.38, "angle_from_the_leaving_atom": 115}], "imaginary_modes_counted_as_real_per_cm": ["9i"]}, {"point": "held point 1", "what": "No lower saddle was found for this part, in which Si2–O6 forms. In its place this is the structure relaxed with Si2–O6 held apart, from which DFT falls to the bonded side when it's let go.", "force_left_on_that_bond_eV_per_ang": 0.12, "free_energy_at_25_C_kJ_per_mol": {"ωB97M-V": 29.5, "PBE0-D3(BJ)": 34.3, "r²SCAN-D4": 29.1, "LC-ωPBE-D3(BJ)": 33.3, "CCSD(T)": 33.0, "ωB97M-V in C-PCM": 34.0}, "energy_without_thermal_terms_by_ωB97M-V_kJ_per_mol": -29.5, "centre": "Si2", "centre's_charge": 0.73, "centre's_neighbours": [{"atoms": "Si2–H5", "group": "H, which leaves", "length_ang": 1.485, "bond_order": 0.92, "charge": -0.15}, {"atoms": "Si2–F1", "group": "F", "length_ang": 1.657, "bond_order": 0.58, "charge": -0.6, "hydrogen_bonds_accepted": 0, "angle_from_the_leaving_atom": 104}, {"atoms": "Si2–Si3", "group": "SiH₃", "length_ang": 2.353, "bond_order": 0.97, "charge": 0.37, "angle_from_the_leaving_atom": 112}, {"atoms": "Si2–Si4", "group": "SiH₃", "length_ang": 2.352, "bond_order": 0.97, "charge": 0.38, "angle_from_the_leaving_atom": 111}, {"atoms": "Si2–O6", "group": "O(O)", "length_ang": 3.366, "bond_order": 0.03, "charge": -0.55, "hydrogen_bonds_accepted": 3, "angle_from_the_leaving_atom": 73}]}, {"point": "intermediate 1", "what": "an adduct", "molecules": "Si₃H₈O₂F⁻ + 3 H₂O", "free_energy_at_25_C_kJ_per_mol": {"ωB97M-V": -16.0, "PBE0-D3(BJ)": -8.9, "r²SCAN-D4": -13.3, "LC-ωPBE-D3(BJ)": -7.8, "CCSD(T)": -7.1, "ωB97M-V in C-PCM": -25.6}, "energy_without_thermal_terms_by_ωB97M-V_kJ_per_mol": -91.7, "centre": "Si2", "centre's_charge": 0.79, "centre's_neighbours": [{"atoms": "Si2–H5", "group": "H, which leaves", "length_ang": 1.495, "bond_order": 0.88, "charge": -0.18}, {"atoms": "Si2–F1", "group": "F", "length_ang": 1.798, "bond_order": 0.39, "charge": -0.69, "hydrogen_bonds_accepted": 0, "angle_from_the_leaving_atom": 90}, {"atoms": "Si2–Si3", "group": "SiH₃", "length_ang": 2.359, "bond_order": 0.94, "charge": 0.32, "angle_from_the_leaving_atom": 121}, {"atoms": "Si2–Si4", "group": "SiH₃", "length_ang": 2.361, "bond_order": 0.94, "charge": 0.32, "angle_from_the_leaving_atom": 122}, {"atoms": "Si2–O6", "group": "O(O)", "length_ang": 1.848, "bond_order": 0.47, "charge": -0.55, "hydrogen_bonds_accepted": 1, "angle_from_the_leaving_atom": 84}]}, {"point": "saddle 1", "what": "Between the two ends of its descents, H5–O9 forms, Si2–H5 breaks, O6–O7 breaks and H21 moves from O9 to O7.", "unstable_mode_per_cm": "720i", "that_mode_mostly_changes": ["H5–O9", "O6–O7"], "free_energy_at_25_C_kJ_per_mol": {"ωB97M-V": 52.7, "PBE0-D3(BJ)": 34.5, "r²SCAN-D4": -0.3, "LC-ωPBE-D3(BJ)": 76.8, "CCSD(T)": 36.5, "ωB97M-V in C-PCM": 48.6}, "energy_without_thermal_terms_by_ωB97M-V_kJ_per_mol": -13.7, "centre": "Si2", "centre's_charge": 0.91, "centre's_neighbours": [{"atoms": "Si2–H5", "group": "H, which leaves", "length_ang": 1.621, "bond_order": 0.51, "charge": -0.13}, {"atoms": "Si2–F1", "group": "F", "length_ang": 1.72, "bond_order": 0.46, "charge": -0.6, "hydrogen_bonds_accepted": 2, "angle_from_the_leaving_atom": 157}, {"atoms": "Si2–Si3", "group": "SiH₃", "length_ang": 2.354, "bond_order": 0.92, "charge": 0.32, "angle_from_the_leaving_atom": 93}, {"atoms": "Si2–Si4", "group": "SiH₃", "length_ang": 2.352, "bond_order": 0.93, "charge": 0.31, "angle_from_the_leaving_atom": 93}, {"atoms": "Si2–O6", "group": "O(O)", "length_ang": 1.699, "bond_order": 0.68, "charge": -0.59, "hydrogen_bonds_accepted": 0, "angle_from_the_leaving_atom": 61}], "other_changing_bonds": [{"atoms": "H5–O9", "length_ang": 4.423, "bond_order": 0}, {"atoms": "O6–O7", "length_ang": 1.752, "bond_order": 0.66}]}, {"point": "the products' complex", "molecules": "Si₃H₆OF⁻ + 4 H₂O", "free_energy_at_25_C_kJ_per_mol": {"ωB97M-V": -437.6, "PBE0-D3(BJ)": -432.9, "r²SCAN-D4": -438.9, "LC-ωPBE-D3(BJ)": -433.1, "CCSD(T)": -448.8, "ωB97M-V in C-PCM": -442.2}, "energy_without_thermal_terms_by_ωB97M-V_kJ_per_mol": -513.1, "centre": "Si2", "centre's_charge": 1.14, "centre's_neighbours": [{"atoms": "Si2–H5", "group": "H(O), which leaves", "length_ang": 4.141, "bond_order": 0, "charge": 0.4}, {"atoms": "Si2–F1", "group": "F", "length_ang": 1.659, "bond_order": 0.56, "charge": -0.61, "hydrogen_bonds_accepted": 0}, {"atoms": "Si2–Si3", "group": "SiH₃", "length_ang": 2.366, "bond_order": 0.9, "charge": 0.28}, {"atoms": "Si2–Si4", "group": "SiH₃", "length_ang": 2.365, "bond_order": 0.9, "charge": 0.28}, {"atoms": "Si2–O7", "group": "O", "length_ang": 1.593, "bond_order": 0.97, "charge": -1.03, "hydrogen_bonds_accepted": 3}]}], "barrier": {"at_25_C_kJ_per_mol": {"ωB97M-V": 68.7, "PBE0-D3(BJ)": 43.4, "r²SCAN-D4": 29.1, "LC-ωPBE-D3(BJ)": 84.6, "CCSD(T)": 43.7, "ωB97M-V in C-PCM": 74.3}, "range_over_the_methods_kJ_per_mol": 55.5, "that_range_as_percent_of_ωB97M-V's_barrier": 81, "by_ωB97M-V_it_runs": "from intermediate 1 to saddle 1", "its_parts_by_ωB97M-V_kJ_per_mol": {"energy_in_a_vacuum": 70.4, "the_continuum": 7.6, "zero_point_energy": -9.2, "thermal_enthalpy": -0.1, "minus_T_times_entropy": 0.0}, "the_same_rise_by_the_structures'_B3LYP-D4_kJ_per_mol": 46.3}, "rates": [{"celsius": 25, "barrier_by_ωB97M-V_kJ_per_mol": 68.7, "log10_of_the_rate_per_second_with_1_mol_per_L_of_etchant": {"ωB97M-V": 0.8, "PBE0-D3(BJ)": 5.2, "r²SCAN-D4": 7.7, "LC-ωPBE-D3(BJ)": -2.0, "CCSD(T)": 5.1, "ωB97M-V in C-PCM": -0.2}, "log10_of_the_dilute_rate_constant_from_the_separate_reactants_by_ωB97M-V_L_per_mol_s": 3.6}, {"celsius": 80, "barrier_by_ωB97M-V_kJ_per_mol": 68.8, "log10_of_the_rate_per_second_with_1_mol_per_L_of_etchant": {"ωB97M-V": 2.7, "PBE0-D3(BJ)": 6.1, "r²SCAN-D4": 7.1, "LC-ωPBE-D3(BJ)": -0.2, "CCSD(T)": 5.8, "ωB97M-V in C-PCM": 1.9}}], "net_reaction": {"about": "That bond's reaction with the neutral reagent, between separate molecules in the continuum with no explicit water, each at 1 mol/L but for water, which is pure. The path's own products may differ from these, as by taking up water. Against eight measured equilibria, ωB97M-V's net reactions are 28 kJ/mol (109%) too favourable for the four in which HF replaces a borate's OH, and 6 (47%) off on average for the rest.", "smiles": "F[SiH]([SiH3])[SiH3] + OO >> O + O[Si](F)([SiH3])[SiH3]", "free_energy_at_25_C_kJ_per_mol": {"ωB97M-V": -432.6, "PBE0-D3(BJ)": -425.4, "r²SCAN-D4": -428.9, "LC-ωPBE-D3(BJ)": -432.9, "CCSD(T)": -443.4, "ωB97M-V in C-PCM": -430.2}, "energy_without_thermal_terms_by_ωB97M-V_kJ_per_mol": -450.7}, "starts_in_the_search": 8256, "series": ["Si–H, with F or SiH₃ on the centre, in which what changes is the number of SiH₃ groups on the centre", "MF–H with two M′H₃ groups, in which what changes is the elements M and M′", "Si(SiH₃)₂F–H with each etchant"], "structures_ang": {"the separate cluster": ["F -0.343 1.756 -1.430", "Si 0.253 0.349 -0.811", "Si -1.535 -1.158 -0.560", "Si 1.355 0.847 1.206", "H 1.220 -0.153 -1.822", "H -0.989 -2.445 -0.057", "H -2.519 -0.628 0.420", "H -2.216 -1.387 -1.861", "H 1.949 -0.410 1.734", "H 0.391 1.387 2.200", "H 2.435 1.843 0.982"], "the reactants' complex": ["F -1.413 -2.863 1.191", "Si -0.997 -1.443 0.398", "Si -0.530 -2.152 -1.788", "Si -2.867 -0.059 0.676", "H 0.193 -1.031 1.175", "O 2.264 2.601 -0.120", "O 1.867 1.341 0.508", "O -0.355 0.737 -0.651", "O 3.308 -0.548 -0.638", "O 0.427 1.994 2.636", "H -1.336 -1.376 -2.768", "H -0.843 -3.596 -1.974", "H 0.908 -1.950 -2.116", "H -3.384 0.398 -0.640", "H -3.973 -0.778 1.370", "H -2.527 1.136 1.495", "H 2.755 0.175 -0.208", "H -0.273 0.870 -1.606", "H 0.547 0.992 -0.243", "H 2.704 -0.979 -1.261", "H 3.047 2.857 0.394", "H 0.972 1.752 1.828", "H -0.492 1.922 2.340"], "held point 1": ["F -0.736 3.666 0.397", "Si -0.612 2.026 0.190", "Si 1.693 1.636 -0.080", "Si -1.693 1.107 2.066", "H -1.377 1.751 -1.053", "O -0.236 -1.248 -0.497", "O -1.396 -2.129 -0.358", "O 0.894 -1.244 1.885", "O -0.418 -0.349 -2.961", "O 1.658 -2.931 -1.291", "H 2.381 1.743 1.233", "H 2.228 2.704 -0.969", "H 1.988 0.320 -0.689", "H -0.828 1.180 3.270", "H -2.095 -0.303 1.833", "H -2.923 1.905 2.322", "H -1.994 -1.608 0.204", "H 0.468 -1.245 0.973", "H 1.814 -1.498 1.724", "H -0.957 0.455 -2.933", "H -0.369 -0.659 -2.003", "H 1.576 -2.984 -2.254", "H 0.933 -2.295 -1.009"], "intermediate 1": ["F 2.442 -0.775 2.660", "Si 1.117 -0.371 1.514", "Si 0.519 1.398 2.957", "Si 2.733 0.065 -0.151", "H 0.532 -1.734 1.700", "O -0.316 -0.140 0.370", "O -0.315 1.190 -0.213", "O -2.506 -1.187 -2.770", "O -0.405 0.561 -2.846", "O -2.752 -1.126 -0.056", "H -0.773 2.076 2.647", "H 0.415 0.925 4.370", "H 1.565 2.464 2.968", "H 2.233 -0.008 -1.554", "H 3.875 -0.895 -0.068", "H 3.339 1.421 0.011", "H -2.807 -2.003 0.354", "H -2.670 -1.203 -1.791", "H -1.152 -0.090 -2.887", "H -0.313 0.983 -1.187", "H 0.392 0.048 -3.047", "H -3.312 -0.813 -3.157", "H -1.842 -0.787 0.175"], "saddle 1": ["F -1.491 0.381 0.216", "Si -0.653 -0.083 -1.213", "Si -2.233 0.686 -2.779", "Si 1.276 1.249 -1.021", "H 0.031 -1.093 -2.281", "O -0.528 -1.734 -0.833", "O -1.116 -2.250 0.734", "O -0.523 1.530 2.628", "O 1.340 -2.231 1.787", "O 1.934 0.238 2.771", "H -1.553 1.001 -4.066", "H -3.248 -0.370 -3.062", "H -2.972 1.907 -2.349", "H 1.082 2.505 -0.245", "H 1.741 1.629 -2.385", "H 2.382 0.489 -0.373", "H -1.566 -1.428 0.998", "H -0.908 1.179 1.806", "H 0.359 1.092 2.683", "H 1.923 -2.453 1.046", "H 0.417 -2.239 1.401", "H 2.558 0.649 2.154", "H 1.747 -0.656 2.384"], "the products' complex": ["F 2.087 0.089 -1.830", "Si 0.555 -0.369 -1.389", "Si 0.628 -2.734 -1.358", "Si -0.826 0.473 -3.113", "H 2.304 1.859 1.632", "O -2.003 1.643 0.774", "O 0.189 0.238 0.038", "O -0.509 1.421 3.369", "O -0.352 -1.164 2.220", "O 1.405 2.154 1.423", "H -0.724 -3.283 -1.061", "H 1.068 -3.303 -2.664", "H 1.561 -3.230 -0.307", "H -2.243 0.081 -2.869", "H -0.439 -0.052 -4.453", "H -0.770 1.961 -3.171", "H -1.765 1.727 1.716", "H -0.501 0.469 3.124", "H 0.208 1.789 2.806", "H -0.110 -0.694 1.368", "H 0.452 -1.634 2.485", "H -1.236 1.129 0.410", "H 1.020 1.432 0.848"]}, "run_times": ["search by a learned potential (OrbMol-v2) plus a model of solvation, 4 runs (11 to 23 atoms): 21 to 1,196 s each on 16 vCPUs (AMD EPYC, Intel Xeon).", "convergence of saddles, with the descents to their ends, by B3LYP-D4 in C-PCM water, in PySCF, 2 runs (23 atoms): 569 to 708 s each on 8 vCPUs (AMD EPYC).", "relaxation of the lowest candidates by B3LYP-D4 in C-PCM water, in PySCF, 3 runs (23 atoms): 348 to 447 s each on 8 vCPUs (AMD EPYC).", "vibrations by B3LYP-D4 in C-PCM water, in PySCF, 5 runs (23 atoms): 420 to 634 s each on 16 vCPUs (AMD EPYC, Intel Xeon).", "relaxation of the lowest candidates by B3LYP-D4 in C-PCM water, in PySCF, 5 runs (3 to 12 atoms): 17 to 141 s each on 4 vCPUs (AMD EPYC).", "vibrations by B3LYP-D4 in C-PCM water, in PySCF, 5 runs (3 to 12 atoms): 7 to 212 s each on 4 vCPUs (AMD EPYC).", "search by a learned potential (OrbMol-v2) plus a model of solvation, 2 runs (3 to 4 atoms): 10 to 60 s each on 4 vCPUs (AMD EPYC).", "def2-TZVPD single points in PySCF, in four functionals in SMD water, and in ωB97M-V also in C-PCM and a vacuum, 10 runs (3 to 23 atoms): 18 to 638 s each on 4 vCPUs (AMD EPYC, Intel Xeon)."]}